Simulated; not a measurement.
{"formula": "Rb2BePo2", "space_group": "Ibam", "property": "effective masses", "method": {"name": "r²SCAN+rVV10 without spin–orbit coupling or phonons, as the bare bands' conductivity masses, averaged over each edge's carriers at 300 K", "program": "The DFT code and BoltzTraP2 26.3.1", "known_error": "Without spin–orbit coupling, masses in compounds of Tl, Pb, Bi, Po or At can be far off, and in our tests on two lead chalcogenides were about four times the measured ones or more."}, "notes": ["A carrier's mass is the harmonic mean over directions.", "The distance to the next band is the least at one k-point, among the states within 0.1 eV of the edge.", "Spin–orbit coupling on its heavy atoms can change the masses markedly.", "Coordinates of k are in the reciprocal axes of the conventional cell.", "The remaining notes are on the crystal's structure and ground state.", "Nearly all the compounds of Po from which the hull is built are copies of like elements' compounds, so a missing competing phase is likelier than usual.", "Without spin–orbit coupling, the gap in r²SCAN+rVV10 of a compound of Pb, Bi or Po can be far wider than the real one, as it is in PbTe and Bi₂Te₃.", "With spin–orbit coupling a gap in r²SCAN+rVV10 is usually too narrow, so it needn't be nearer the real one than the gap without."], "values": {"electron_mass_mₑ": 0.19, "electron_masses_by_direction_mₑ": {"along c": 0.18, "along b": 0.19, "along a": 0.19}, "electron_density_of_states_mass_mₑ": 0.18, "effective_density_of_conduction_states_at_300_K_per_cm3": 1.9e+18, "conduction_bottom_at": "Γ", "distance_to_the_next_conduction_band_eV": 0.99, "hole_mass_mₑ": 1.5, "hole_masses_by_direction_mₑ": {"along c": 0.83, "along b": 2.3, "along a": 2.4}, "hole_density_of_states_mass_mₑ": 1.9, "effective_density_of_valence_states_at_300_K_per_cm3": 6.7e+19, "valence_top_at": "zone-boundary point k = (0, 1, 0)", "distance_to_the_next_valence_band_eV": 0.05}, "structure": {"cell": {"a": 7.546, "b": 14.586, "c": 6.908}, "sites": [["Rb", "8j", 0.1759, 0.3578, 0], ["Be", "4a", 0, 0, 0.25], ["Po", "8j", 0.1745, 0.0993, 0]], "relaxed_in": "r²SCAN+rVV10", "starting_structure": "a guess, made by putting other elements into another crystal's structure, with its cell estimated from like compounds, by learned potentials and a fit to DFT's volumes"}, "ground_state": {"method": "r²SCAN+rVV10", "program": "dft", "energy_above_hull_meV_per_atom": 0, "magnetic_order": "none"}, "run_times": {"this_property": ["r²SCAN+rVV10 single point with band energies (10 atoms, 32 k-points, bands at 30 k-points): 49 s on 4 vCPUs (Intel Xeon).", "r²SCAN+rVV10 single point with band energies, 5 runs (10 atoms, 32 k-points): from 31 s (bands at 179 k-points) to 83 s (bands at 320 k-points) on 16 vCPUs (Intel Xeon), summing to 4.1 min.", "BoltzTraP2, band interpolation and Boltzmann transport (10 atoms, 5 bands, 592 irreducible k-points): 15 s on 4 vCPUs (AMD EPYC).", "Together these used 70 vCPU-minutes."]}}